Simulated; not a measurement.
{"formula": "Cs2TlPb2F7", "space_group": "C2/m", "property": "effective masses", "method": {"name": "r²SCAN without spin–orbit coupling or phonons, as the bare bands' conductivity masses, averaged over each edge's carriers at 300 K", "program": "The DFT code and BoltzTraP2 26.3.1", "known_error": "Without spin–orbit coupling, masses in compounds of Tl, Pb, Bi, Po or At can be far off, and in our tests on two lead chalcogenides were about four times the measured ones or more."}, "notes": ["A carrier's mass is the harmonic mean over directions.", "The distance to the next band is the least at one k-point, among the states within 0.1 eV of the edge.", "Spin–orbit coupling on its heavy atoms can change the masses markedly.", "Coordinates of k are in the reciprocal axes of the conventional cell.", "The remaining notes are on the crystal's structure and ground state.", "Without spin–orbit coupling, the gap in r²SCAN of a halide of Tl or Pb is typically about 10% too narrow.", "With spin–orbit coupling a gap in r²SCAN is usually too narrow, so it needn't be nearer the real one than the gap without."], "values": {"electron_mass_mₑ": 1.2, "electron_masses_by_direction_mₑ": {"at 3° from a": 0.73, "along b": 1.3, "at 3° from the normal to the ab plane": 3.2}, "electron_density_of_states_mass_mₑ": 2.1, "effective_density_of_conduction_states_at_300_K_per_cm3": 7.6e+19, "conduction_bottom_at": "zone-boundary point k = (0.5, 0.5, −0.5)", "distance_to_the_next_conduction_band_eV": 0.48, "hole_mass_mₑ": 1.2, "hole_masses_by_direction_mₑ": {"at 8° from a": 0.92, "along b": 1.0, "at 8° from the normal to the ab plane": 2.9}, "hole_density_of_states_mass_mₑ": 1.2, "effective_density_of_valence_states_at_300_K_per_cm3": 3.5e+19, "valence_top_at": "zone-boundary point k = (0, 1, 0)", "distance_to_the_next_valence_band_eV": 0.32}, "structure": {"cell": {"a": 6.369, "b": 7.051, "c": 12.578, "beta": 103.27}, "sites": [["Cs", "4i", 0.1875, 0, 0.3722], ["Tl", "2a", 0, 0, 0], ["Pb", "4i", 0.4085, 0, 0.8073], ["F", "2b", 0, 0.5, 0], ["F", "4i", 0.2757, 0, 0.6064], ["F", "8j", 0.129, 0.2021, 0.8214]], "relaxed_in": "r²SCAN", "starting_structure": "a calculated one from the Alexandria database"}, "ground_state": {"method": "r²SCAN", "program": "dft", "energy_above_hull_meV_per_atom": 60, "magnetic_order": "none"}, "run_times": {"this_property": ["r²SCAN single point with band energies, 5 runs (12 atoms, 48 k-points): from 10 s (bands at 65 k-points) to 31 s (bands at 320 k-points) on 16 vCPUs, summing to 83 s.", "BoltzTraP2, band interpolation and Boltzmann transport (12 atoms, 4 bands, 575 irreducible k-points): 6 s on 4 vCPUs (Intel Xeon).", "Together these used 23 vCPU-minutes."]}}